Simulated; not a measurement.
{"formula": "VSbF2", "space_group": "C2/m", "property": "altermagnetism and spin splitting", "method": {"name": "r²SCAN+U+rVV10 (U = 1 eV on V)", "program": "dft", "known_error": "Its classing of a given order agreed with a second analysis for all 137 antiferromagnets in our tests, so it is as sure as the calculated order and structure."}, "notes": ["These values belong to the calculated collinear order, which may well not be the real one, and another order would have others.", "In the calculated order, spins are opposed in all of the V–V pairs at 3.15 Å and in none at 3.23 Å. The real crystal's pattern can be another.", "The values leave out spin–orbit coupling.", "The remaining notes are on the crystal's structure and ground state.", "r²SCAN+U+rVV10 can choose the wrong magnetic order, or give one to a crystal that really has none.", "With a U, an order of the d orbitals can distort a crystal far more than it really does."], "caution": "The crystal's structure or ground state is in some doubt; see the notes after the results.", "structure": {"cell": {"a": 5.41, "b": 3.229, "c": 8.44, "beta": 91.14}, "sites": [["V", "2a", 0, 0, 0], ["Sb", "2c", 0, 0, 0.5], ["F", "4i", 0.3419, 0, 0.1158]], "relaxed_in": "r²SCAN+U+rVV10 (U = 1 eV on V)", "starting_structure": "a calculated one from the Alexandria database"}, "values": {"is_altermagnet": false, "largest_spin_moment_within_a_sphere_μB": 2.24}, "ground_state": {"method": "r²SCAN+U+rVV10", "program": "dft", "energy_above_hull_meV_per_atom": 294, "magnetic_order": "antiferromagnetic"}, "notes_on_the_results": {"notes": ["It isn't an altermagnet, since a translation takes one spin's atoms to the other's, which makes the two spins' bands the same at every k-point. None of the orders that were searched is one.", "The remaining notes are on the crystal's structure and ground state.", "The crystal's relaxation began in space group R-3m with 4 atoms in the primitive cell, and didn't keep that symmetry.", "The crystal comes out as a metal with its U, which suits insulators: a U favours moments, and an order of charges or orbitals that would open a gap can be missed."]}}